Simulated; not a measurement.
{"formula": "Ba3Fe2RuO9", "space_group": "P6_3mc", "property": "altermagnetism and spin splitting", "method": {"name": "r²SCAN+U (U = 2.5 eV on Fe)", "program": "dft", "known_error": "Its classing of a given order agreed with a second analysis for all 137 antiferromagnets in our tests, and r²SCAN overstated the largest splitting by 40% in the one metal that we set against photoemission (Yang et al., arXiv:2405.12575)."}, "notes": ["These values belong to the calculated collinear order, which may well not be the real one, and another order would have others.", "The remaining notes are on the crystal's structure and ground state.", "r²SCAN+U can choose the wrong magnetic order, or give one to a crystal that really has none."], "caution": "The crystal's structure or ground state is in some doubt; see the notes after the results.", "structure": {"cell": {"a": 5.742, "c": 14.094}, "sites": [["Ba", "2a", 0, 0, 0], ["Ba", "2b", "1/3", "2/3", 0.1564], ["Ba", "2b", "1/3", "2/3", 0.8409], ["Fe", "2a", 0, 0, 0.2418], ["Fe", "2b", "1/3", "2/3", 0.6044], ["Ru", "2b", "1/3", "2/3", 0.4091], ["O", "6c", 0.1711, 0.8289, 0.3352], ["O", "6c", 0.1657, 0.8343, 0.6698], ["O", "6c", 0.485, 0.515, 0.4956]], "relaxed_in": "r²SCAN+U (U = 2.5 eV on Fe)", "starting_structure": "a guess, made by putting other elements into another crystal's structure, and relaxing or resizing it with learned potentials"}, "values": {"is_altermagnet": true, "largest_spin_moment_within_a_sphere_μB": 3.85, "wave_type": "g", "mean_splitting_in_the_top_1_eV_of_filled_states_eV": 0.007, "mean_splitting_in_the_bottom_1_eV_of_empty_states_eV": 0.0, "largest_splitting_in_those_filled_states_eV": 0.068, "largest_spin_polarisation_of_a_current_percent": 0, "is_clearly_below_other_sorts_of_order": false, "best_other_order_less_best_altermagnet_meV_per_magnetic_atom": 0.6}, "ground_state": {"method": "r²SCAN+U", "program": "dft", "energy_above_hull_meV_per_atom": 0, "magnetic_order": "antiferromagnetic", "kind_of_order_is_decided_in_this_method": false}, "notes_on_the_results": {"notes": ["In the calculated order, spins are parallel out to 2.75 Å, and opposed in all of the Fe1–Fe2 pairs at 3.84 Å and in none of the Fe1–Ru pairs at 4.07 Å. An element's sites are numbered as they come in the structure. The real crystal's pattern can be another.", "It is an altermagnet, of g-wave type. No translation or inversion takes one spin's atoms to the other's, but a sixfold screw rotation does. So the two spins' bands are split, with a sign that changes across four surfaces through Γ. Of the orders that were searched, the best that isn't an altermagnet lies within 4 meV per Fe or Ru atom of it, which is too close to rank. That compares the best order of each sort on the structure and k-points of the search's rougher runs, and so leaves out what each gains by relaxing. An order that alternates from cell to cell is no altermagnet. For each of the 3 distinct ways to double the cell, the one that is most like this order was also run, with no atom moved from this order's own relaxed structure. The lowest of those, which alternates across the (001) planes, lies within 4 meV per Fe or Ru atom of it, which is too close to rank. The energy that is given for the best other order counts the lowest of the doubled cells too.", "The splittings leave out spin–orbit coupling, and are between each band and the same band of the other spin at its k-point. A mean splitting is over a mesh of 251 k-points that is skewed to keep off the planes where symmetry allows no splitting. The largest splitting found in the top 1 eV of the filled states is 0.068 eV, between −0.89 and −0.83 eV from the Fermi level, at a point near k = (0.42, 0, 0.2). Bands are paired in order of energy, which understates a splitting where they cross. By its symmetry, a current is unpolarised in every direction. Here k is in the reciprocal axes of the conventional cell.", "The remaining notes are on the crystal's structure and ground state.", "The magnetic order is undecided, since the lowest states are too close to rank with confidence.", "Against the structure on which the magnetic orders were first compared, the lowest one's relaxation shifts atoms by up to 0.06 Å.", "The ground state's Fermi level lies about 0.1 eV below a gap of about 0.7 eV, with 2 holes between them for every 30 atoms.", "The crystal comes out as a metal with its U, which suits insulators: a U favours moments, and an order of charges or orbitals that would open a gap can be missed.", "The ground state leaves out spin–orbit coupling, which is strong on Ru, and can change or remove the moments, and with them the order and any gap."]}, "run_times": {"this_property": ["r²SCAN+U single point with band energies (30 atoms, 324 k-points, bands at 125 k-points, spin-polarised): 2.5 min on 16 vCPUs (AMD EPYC).", "r²SCAN+U single point, 4 runs (spin-polarised): from 37 s (30 atoms, 192 k-points) to 5.9 min (60 atoms, 96 k-points) on 16 vCPUs (AMD EPYC), summing to 10 min.", "Together these used 3.3 vCPU-hours."]}}